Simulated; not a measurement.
{"formula": "Ni6PdO8", "space_group": "Fm-3m", "property": "refractive index and optical absorption", "method": {"name": "r²SCAN+U by independent particles, moved to HSE06's gap, without excitons, local fields, phonons or spin–orbit coupling", "program": "dft", "known_error": "We have no test on magnets, and in our tests on 54 other crystals with direct gaps over 1.2 eV, it missed the refractive index measured below the gap by 3% on average."}, "notes": ["In a magnet one shift for all transitions is crude, and those within an ion's own shell, which colour many such crystals, are missing. Its magnetic order, with its orbitals, has less symmetry than the given structure, and so adds to any difference between polarisations. Domains, or warmth, would average that part out.", "The onsets share the error of HSE06's gap. In our tests on 44 magnetic insulators of 3d metals, HSE06 missed the measured gap, mostly an edge of absorption, by 0.7 eV on average, and was usually too wide.", "The remaining notes are on the crystal's structure and ground state.", "In our tests on oxides of divalent Mn or Ni, the gap in r²SCAN with a U was mostly too narrow, by up to 1.8 eV.", "r²SCAN+U can choose the wrong magnetic order, or give one to a crystal that really has none."], "caution": "Some of these results are doubtful; see the notes after them.", "values": {"refractive_index_at_long_wavelengths": 2.31, "electronic_permittivity": 5.31, "refractive_index_at_589_nm": 2.41, "abbe_number": 17, "onset_of_direct_absorption_at_1_per_μm_eV": 3.7, "onset_above_band_gap_eV": 0.49, "onset_of_direct_absorption_at_10_per_μm_eV": 3.93, "direct_absorption_at_589_nm_per_μm": 0, "efficiency_of_an_ideal_solar_cell_0.5_μm_thick_by_direct_absorption_percent": 0.5}, "structure": {"cell": {"a": 8.391}, "sites": [["Ni", "24d", 0, 0.25, 0.25], ["Pd", "4a", 0, 0, 0], ["O", "8c", 0.25, 0.25, 0.25], ["O", "24e", 0.2373, 0, 0]], "relaxed_in": "r²SCAN+U (U = 2.4 eV on Ni)", "starting_structure": "a calculated one from the Open Quantum Materials Database"}, "ground_state": {"method": "r²SCAN+U", "program": "dft", "energy_above_hull_meV_per_atom": 1, "magnetic_order": "antiferromagnetic"}, "notes_on_the_results": {"notes": ["Every transition is moved up by 1.05 eV, which makes the least direct gap 3.59 eV, as in HSE06. The band gap in HSE06 is 3.22 eV, and without phonons nothing is absorbed between the two.", "The transition across r²SCAN+U's least direct gap, at X, is forbidden or nearly so: its Kane energy 2|p|²/m is under 0.01 eV. The first transition at that point whose mean Kane energy is 1 eV or more lies 2.55 eV higher.", "Up to 11 eV, the mean ε₂, smoothed by 0.1 eV, has peaks of 11 at 5.5 eV and 2.6 at 9.2 eV.", "The order of its spins splits polarisations that the given structure makes alike, so the spread of the onsets is unsure, and the birefringence may owe something to that order."]}, "run_times": {"this_property": ["HSE06 single point (15 atoms, 4×4×4 k-mesh, spin-polarised): 25 s on 16 vCPUs (AMD EPYC).", "r²SCAN+U single point with independent-particle optics (15 atoms, 7×7×7 k-mesh, 159 bands, k·p interpolation between the k-points, spin-polarised): 54 s on 16 vCPUs (AMD EPYC).", "r²SCAN+U single point with independent-particle optics (15 atoms, 7×7×7 k-mesh, 1 k-point for the optics, 57 empty bands, spin-polarised): 32 s on 16 vCPUs (AMD EPYC).", "Together these used 30 vCPU-minutes."]}}